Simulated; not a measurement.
{"formula": "Ag2CdGeTe3Se", "space_group": "Cm", "property": "point defect", "of": {"defect": "In on Cd's site"}, "method": {"name": "DD-RSH-CAM supercell at one k-point, with the atoms held where r²SCAN+rVV10 left them after a search in PBEsol, and corrected for its size", "program": "VASP 6.6.1, with our DFT code for the band gap and the permittivities, and pydefect 0.10.1 for the correction", "known_error": "Seventeen donors' levels were 0.19 eV from measured ones on average, but the six deeper than 0.1 eV were 0.4 off and the worst 1.7."}, "notes": ["Those differ slightly, which adds to the error of any difference between the runs, and can by itself fail a check.", "Charges from +1 to −1 were calculated, in a supercell of 48 atoms whose images lie 11.6 Å apart. There, at one mean-value k-point, away from Γ, VASP relaxed eleven defect structures with PBEsol, and then, with r²SCAN+rVV10, the best at each charge that the defect held. A relaxation stops, often at its first step in the second functional, once it is predicted to gain under 4 meV more in the first or 8 meV in the second, and that gain is counted. One that runs out of steps may have up to 50 meV left. The size correction (after Kumagai and Oba) uses a static permittivity of 11.3 to 12.0 by axis, from our DFT code's perturbation theory with r²SCAN. That functional gives this crystal a direct gap of only 0.30 eV, so the permittivity is a rough one, from a coarse k-mesh that avoids the points of high symmetry.", "Only the nearest neighbours are listed, so longer bonds may be left out.", "A shallow level's depth isn't the hybrid's own, since the model takes its mass and permittivity from the study in r²SCAN.", "The remaining notes are on the crystal's structure and ground state.", "The ground state's two gaps alone don't show whether spin–orbit coupling has inverted the bands.", "r²SCAN+rVV10 puts Cu's and Ag's filled d levels too high, so such a compound's gap is typically 0.6 to 1.1 eV too narrow, and can close.", "With spin–orbit coupling a gap in r²SCAN+rVV10 is usually too narrow, unless the bands are inverted, so it needn't be nearer the real one than the gap without."], "structure": {"cell": {"a": 8.714, "b": 8.848, "c": 7.561, "beta": 124.39}, "sites": [["Ag", "4b", 0, 0.2339, 0], ["Cd", "2a", 0.5094, 0, 0.4776], ["Ge", "2a", 0.0196, 0, 0.4802], ["Te", "2a", 0.6554, 0, 0.2217], ["Te", "4b", 0.1229, 0.234, 0.7317], ["Se", "2a", 0.1312, 0, 0.2537]], "relaxed_in": "r²SCAN+rVV10", "starting_structure": "a calculated one from the Open Quantum Materials Database"}, "values": {"host_band_gap_eV": 0.78, "stable_charges": [1, 0], "transition_levels": [{"charges": "+1/0", "above_valence_band_eV": 0.77, "below_conduction_band_eV": 0.01, "kind": "shallow donor"}]}, "ground_state": {"method": "r²SCAN+rVV10", "program": "our DFT code", "energy_above_hull_meV_per_atom": 27, "magnetic_order": "none"}, "notes_on_the_results": {"notes": ["VASP then ran DD-RSH-CAM on two of the defect's structures and on the perfect cell, with the atoms held. Those are the states that were stable in r²SCAN or might become so, and the hybrid hasn't tested any other charge. The valence-band top is the perfect cell's highest level, moved by r²SCAN's step from its k-point to the true top, and the gap of 0.8 eV is DD-RSH-CAM's by our DFT code. These values leave out spin–orbit coupling, which narrows the ground state's gap by 0.11 eV. DD-RSH-CAM's share of exact exchange falls from 100% at short range to 9% at long range, which is the inverse of the crystal's electronic permittivity, and is half way between at 0.4 Å.", "As the Fermi level rises through the gap, the defect's charge goes from +1 to 0. (+1/0) is shallow: no deeper state of its electron was found, and a hydrogen-like model with a calculated band mass of 0.11 free-electron masses binds it by roughly 0.011 eV. No negative state was found to be stable in the gap.", "Counting from the valence-band top, the study from r²SCAN+rVV10's energies, in HSE06's gap of 0.6 eV, has (+1/0) shallow, about 0.011 eV from the conduction-band bottom by a hydrogen-like model.", "At a charge of +1, it has 1 Se at 2.68 Å and 3 Te at 2.82 to 2.85 Å, where Cd had 1 Se at 2.72 Å and 3 Te at 2.84 Å.", "At a charge of −1 the extra electrons spread widely from each of the search's usual starting structures that settled in PBEsol, whose conduction band lies too low. So four distorted starting structures were relaxed again at a k-point where that band lies 0.16 eV higher. The lowest structure that kept those electrons localised was relaxed in r²SCAN+rVV10 at the usual k-point, and kept them there too."]}, "run_times": {"this_property": ["Our DFT code, r²SCAN DFPT permittivity and Born charges with their ground state, 2 runs (8 atoms): 3.3 min (32 k-points) and 8.8 min (180 k-points, 10×10×10 k-mesh for the field's response in a reduced basis) on 16 vCPUs (AMD EPYC).", "Our DFT code, r²SCAN DFPT permittivity and Born charges with their ground state (8 atoms, 720 k-points, further k-points of its own for the field's response): 4.4 min on 16 vCPUs (AMD EPYC).", "Our DFT code, RPA@r²SCAN dielectric matrix at one q-point with its ground state (8 atoms, 2 k-points, 1,003 empty bands, 150 eV screening cutoff): 24 s on 16 vCPUs (AMD EPYC).", "Our DFT code, DD-RSH-CAM single point, 2 runs (8 atoms, 75 k-points): 3.0 to 3.5 min each on 16 vCPUs (AMD EPYC).", "Our DFT code, DD-RSH-CAM's screened stand-in single point with band energies, 2 runs (8 atoms, 75 k-points): 4.3 min (bands at 3 k-points) and 4.7 min (bands at 5 k-points) on 16 vCPUs (AMD EPYC).", "Our DFT code, r²SCAN single point, 2 runs (8 atoms): 9 s (36 k-points) and 26 s (180 k-points) on 4 vCPUs (AMD EPYC).", "Our DFT code, r²SCAN single point with band energies (8 atoms, 100 k-points, bands at 147 k-points): 17 s on 16 vCPUs (AMD EPYC).", "Our DFT code, r²SCAN single point with band energies, 3 runs (8 atoms): from 18 s (75 k-points, bands at 4 k-points) to 22 s (100 k-points, bands at 30 k-points) on 4 vCPUs (AMD EPYC), summing to 59 s.", "Our DFT code, HSE06 single point with band energies, 2 runs (8 atoms, 75 k-points): 2.5 min (bands at 3 k-points) and 5.2 min (bands at 5 k-points) on 16 vCPUs (AMD EPYC).", "Our DFT code, HSE06 single point (8 atoms, 75 k-points): 2.1 min on 16 vCPUs (AMD EPYC).", "Our DFT code, r²SCAN DFPT Γ-point phonons with their ground state (8 atoms, 32 k-points): 12 min on 16 vCPUs (AMD EPYC).", "pydefect, finite-size charge corrections, 12 runs: 2 to 3 s each on 4 vCPUs, summing to 28 s.", "Its runs, timed or not, include those on the perfect crystal, and the semilocal search for the defect's structures."]}}